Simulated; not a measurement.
{"fragment": "SiN(C(CH3)(NCH3))(CH3)", "formula": "SiC4H9N2", "face": "Ir(111)", "about": "Part of a network of reactions for the thermal atomic layer deposition of Ir on itself. The slab was cut from the crystal at rev-vdW-DF2's lattice (a = 3.859 Å), and is 11.1 Å thick, with its lowest 67% of atoms held. In rev-vdW-DF2's tests of this slab with Cl, CO and an adatom, a finer k-mesh than the energies' moved an energy of adsorption by up to 0.02 eV (1.0%), a wider cell (where the site was the same) by 0.05 eV (2.3%), and more held layers by 0.06 eV (2.9%), where the percentages are of those energies' mean size.", "method": "Plane-wave PAW DFT. rev-vdW-DF2 made the structures and vibrations, from starts that learned potentials proposed, and r²SCAN+rVV10, optB88-vdW and RPBE are single points on those structures. optB88-vdW is close kin to rev-vdW-DF2, so their agreement shows little, and RPBE has no dispersion, so it binds large fragments too weakly. A star marks what is adsorbed. Each fragment is alone in its cell on a clean face, where a film that grows is crowded and rough. Energies are electronic, with no zero-point energy unless they say so. The slab is Ir96, with its lowest 64 atoms held, in a cell of 1.03 nm² by 32.5 Å, with a dipole correction. Its k-mesh is 2×2 shifted for structures and 3×3 shifted for energies, which are extrapolated from a Gaussian smearing of 0.2 eV. Each energy had a search for lower electronic states. rev-vdW-DF2's also tested for a magnet, and the other methods have spin only where it found one. Free molecules and solids were relaxed in rev-vdW-DF2 too, in cells and meshes of their own, and each method has one cutoff for them and the slab. Atoms count as bonded within 1.22 times the sum of their covalent radii plus 0.1 Å, and hollows of different stacking aren't told apart. Wavenumbers are with the slab held still, so by the reduced mass the stretch of a bond to one of its atoms is too low, by up to about half where that atom is much the lighter.", "search": "The learned potential PET-MAD relaxed 112 starts, which were made by docking it at random sites. It then tried 96 changes to the lowest. Another learned potential relaxed 144 more starts. DFT relaxed 5 of the proposed structures.", "known_errors": ["Against 9 binding energies of H, O and small molecules on Ru, Rh and Ir, derived from measurements, the mean absolute error was 0.33 eV (29% of the mean size) in rev-vdW-DF2, 0.49 (43%) in r²SCAN+rVV10, 0.33 (29%) in optB88-vdW and 0.29 (25%) in RPBE. In rev-vdW-DF2, all of them were too strong. RPBE's error is mostly that of NH₃ and two alkanes, which it binds too weakly or not at all. In rev-vdW-DF2, 7 differences between them of over 0.2 eV (0.61 on average) were 25% off, and 100% had the right sign. So rev-vdW-DF2 missed our pass mark (0.2 eV and 25%, with differences under 50% off and 85% right in sign). Trends between faces are barely tested. No measured case had a halogen, a precursor or a large ligand, or was on Mo or a compound.", "A random 75 early fragments were searched again, about three times as hard and from another seed. In rev-vdW-DF2 that found a state over 0.1 eV lower (3% of a mean formation energy) in 6 of them, by at most 0.8 eV. The larger ones among them had had about 50 to 65 starts on PET-MAD, where later ones have 112."], "first_starts_that_became_something_else_on_PET-MAD": {"cyclo[C(CH3)(NCH3)N(CH3)Si]*": 30, "[CH3][N]1[Si]2[N]([CH3])[C]12[CH3]*": 7, "Me-amd* + Si*": 1}, "formation_energy_eV": {"reaction": "4 CH4(g) + 2 NH3(g) + SiH4(g) → SiN(C(CH3)(NCH3))(CH3)* + 8.5 H2(g)", "rev-vdW-DF2": 1.41, "r²SCAN+rVV10": 1.56, "optB88-vdW": 1.43, "RPBE": 3.75, "range": "2.34 eV, 115% of their mean size (0.15 eV without RPBE)", "signs": "agree"}, "in_rev-vdW-DF2": {"bonded": "N to 1 Ir; Si to 3 Ir", "bonds_to_the_slab_Å": {"N5–Ir(s)": [2.15], "Si16–Ir(s)": [2.27, 2.29, 2.35]}, "own_bonds_Å": {"C1–N5": 1.47, "N5–C6": 1.33, "C6–C7": 1.51, "C6–N11": 1.37, "N11–C12": 1.47, "N11–Si16": 1.76}, "bader_charge_e": 1.28, "bader_charges_e": {"C1": 0.31, "N5": -1.04, "C6": 1.0, "C7": 0.02, "N11": -1.43, "C12": 0.33, "Si16": 1.85}, "work_function_eV": {"clean": 5.75, "with_it": 3.65}, "d_band_centre_of_the_bonded_atoms_when_clean_eV": -2.13, "largest_move_of_a_slab_atom_Å": 0.25, "wavenumbers_cm-1": "31 48 92 105 164 192 205 214 230 259 296 307 328 382 485 503 533 567 694 846 974 1003 1022 1067 1091 1094 1120 1168 1315 1350 1358 1398 1414 1416 1426 1446 1454 1472 1496 2829 2914 2931 2951 2996 3005 3008 3038 3069", "poses_and_their_eV_above_it_on_the_structures_mesh": [["N to 1 Ir; Si to 3 Ir", 0.0], ["N to 1 Ir (×2); Si to 3 Ir", 0.06], ["N to 2 Ir; C to 1 Ir; N to 1 Ir; Si to 3 Ir", 0.14], ["Si to 3 Ir", 0.31]], "structure_Å": "C1 0.00 0.00 2.87; H2 -0.37 -0.03 3.91; H3 -0.79 -0.46 2.25; H4 0.90 -0.62 2.76; N5 0.23 1.37 2.40; C6 0.51 2.26 3.35; C7 0.89 1.79 4.74; H8 1.58 2.50 5.20; H9 1.40 0.82 4.69; H10 0.01 1.69 5.39; N11 0.49 3.62 3.17; C12 0.81 4.54 4.26; H13 1.87 4.48 4.55; H14 0.62 5.57 3.90; H15 0.17 4.37 5.14; Si16 0.24 4.38 1.60; Ir(s) 0.23 1.46 0.25; Ir(s) -1.28 3.75 0.02; Ir(s) 1.74 3.74 -0.01; Ir(s) 0.23 6.20 0.12"}, "run_times": ["a search for a fragment's poses with the learned potential PET-MAD (112 atoms): 930 s on 16 vCPUs (AMD EPYC).", "relaxations with a learned potential, and not DFT (112 atoms): 29 s on one shared H100.", "rev-vdW-DF2 relaxation of a slab, 6 runs (96 to 112 atoms): 58 to 1,561 s each on 16 vCPUs (AMD EPYC, Intel Xeon).", "rev-vdW-DF2 single point on a slab, with a search for lower electronic states, 4 runs (96 to 112 atoms): 35 to 855 s each on 16 vCPUs (AMD EPYC, Intel Xeon).", "r²SCAN+rVV10 single point on a slab, with a search for lower electronic states, 2 runs (96 to 112 atoms): 256 to 536 s each on 16 vCPUs (AMD EPYC, Intel Xeon).", "optB88-vdW single point on a slab, with a search for lower electronic states, 2 runs (96 to 112 atoms): 82 to 113 s each on 16 vCPUs (AMD EPYC).", "RPBE single point on a slab, with a search for lower electronic states, 2 runs (96 to 112 atoms): 69 to 87 s each on 16 vCPUs (AMD EPYC).", "rev-vdW-DF2 force constants of an adsorbate by finite differences in the DFT code, 3 runs (112 atoms): 1,085 to 1,741 s each on 16 vCPUs (AMD EPYC, Intel Xeon)."]}